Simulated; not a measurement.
{"material": "amorphous Ga₄₃In₂₆Zn₁₈Sn₁₃ oxide", "family": "amorphous oxide semiconductors", "design": {"base": "Ga", "second": "In", "second_percent": 26, "third": "Sn", "third_percent": 13, "fourth": "Zn", "fourth_percent": 18}, "nominal_atomic_percent": {"Ga": 17.37, "In": 10.51, "O": 59.6, "Sn": 5.25, "Zn": 7.27}, "method": "The learned potential PET-MAD-S 1.6 cooled 6 melts of about 100 atoms (starting temperature 3100 to 3700 K) at 68 to 82 K/ps, with its pressure corrected to DFT's, to 45% of their starting temperature, and then to 300 K in a few ps. r²SCAN+rVV10 then relaxed each glass's atoms and volume at 0 K. Springs kept the hot anions from pairing. So fast a quench leaves more disorder than a real glass has, and the composition may really crystallise or unmix. VASP then calculated the cells in r²SCAN+rVV10 at one k-point, without spin. A cell counts as relaxed if no force is over 0.15 eV/Å. A learned potential proposes how the ions follow a strain or a field, and directions in which it slides are pinned. That can leave one cell's modulus a fifth too high. The moduli are Voigt's averages, an upper bound. Neighbours are counted within 1.32 times the cation's usual distance to its three nearest anions, and their means are over the cations. The mean bond length averages each kind of bond's median. The formation energy is from the elements' crystals and molecules, whose runs had their own cutoff and k-meshes, with no correction. The electrons' responses are plain r²SCAN's. ε∞ is from our DFT code, by perturbation theory on a 3×3×3 mesh, with the cells as VASP had relaxed them. The ions' part of κ is VASP's, with Born charges from a finite field at one k-point. The spectrum is VASP's, of independent electrons on a 3×3×3 mesh, with the empty bands raised by HSE06's shift. Tauc's line is fitted where α is 30,000 to 200,000 per cm, and no gap is given where it ends well below the cells' lowest transitions. The index is at 633 nm, from our DFT code's ε∞, with that spectrum's dispersion.", "check_against_measurements": {"summary": "Against measurements on dense films and bulk glasses of oxides and oxynitrides, this method's mean error, and its root-mean-square error in a change, were: density 1% low and 5% (45 cases); Young's modulus 18% low and 21% (29 cases); index 1% high and 3% (34 cases); dielectric constant κ 3% low and 37% (76 cases); Tauc gap 13% low and 23% (31 cases, and 1 with no value). Over amorphous materials of all sorts, they were 1% high and 2% for 50 bond lengths, and 1% high and 13% for 53 coordination numbers. No formation energy or thermal conductivity was compared. Those cases had ε∞ from VASP's finite field at one k-point, so the index and κ with our DFT code's ε∞ haven't been compared with measurements.", "properties": {"density": {"bar": "met", "least_change_taken_as_resolved": "12%"}, "Young's modulus": {"bar": "missed, with an error in a change of 21% (23% among films), against a bar of 11% and 64% for predicting no change", "least_change_taken_as_resolved": "26%"}, "refractive index": {"bar": "missed, with an error in a change of 4.1% among films, against a bar of 3.5% and 19% for predicting no change", "least_change_taken_as_resolved": "7%"}, "dielectric constant κ": {"bar": "missed, with an error in a change of 37% (45% among films), against a bar of 15% and 90% for predicting no change", "least_change_taken_as_resolved": "57%"}, "mean bond length": {"bar": "missed, with an error in a change of 2.7% among films, against a bar of 2% and 22% for predicting no change", "least_change_taken_as_resolved": "4%"}, "mean coordination number": {"bar": "missed, with an error in a change of 13% (15% among films), against a bar of 10% and 69% for predicting no change", "least_change_taken_as_resolved": "17%"}}}, "density_g_per_cm3": {"mean": 5.878, "standard_error": 0.044, "cells": 6}, "youngs_modulus_gpa": {"mean": 112.04, "standard_error": 3.854, "cells": 6}, "refractive_index": {"mean": 2.041, "standard_error": 0.01, "cells": 4}, "static_dielectric_constant": {"mean": 14.427, "standard_error": 1.751, "cells": 4}, "mean_coordination": {"mean": 4.889, "standard_error": 0.033, "cells": 6}, "mean_bond_length_angstrom": {"mean": 2.007, "standard_error": 0.003, "cells": 6}, "formation_energy_ev_per_atom": {"mean": -1.838, "standard_error": 0.004, "cells": 6}, "reuss_lower_bound_on_youngs_modulus_gpa": 107.12, "neighbours": {"Ga": {"O": {"number": 4.476, "median_distance_angstrom": 1.886}}, "In": {"O": {"number": 5.587, "median_distance_angstrom": 2.151}}, "O": {"Ga": {"number": 1.313, "median_distance_angstrom": 1.886}, "In": {"number": 0.983, "median_distance_angstrom": 2.151}, "Sn": {"number": 0.489, "median_distance_angstrom": 2.057}, "Zn": {"number": 0.534, "median_distance_angstrom": 1.994}}, "Sn": {"O": {"number": 5.645, "median_distance_angstrom": 2.057}}, "Zn": {"O": {"number": 4.341, "median_distance_angstrom": 1.994}}}, "notes_on_the_results": {"remarks": ["HSE06's highest filled and lowest empty levels at Γ, which may be a defect's, lie 2.64, 2.53, 2.75, 2.86 eV apart in the cells. It puts the six levels on each side of the gap 1.20 eV further apart, on average, than r²SCAN does.", "No Tauc gap is given, since the fitted line ends below the cells' lowest transitions.", "The cells' own indices are 2.070, 2.038, 2.032, 2.024, and those cells' mean density is 5.893 g/cm³."]}, "run_times": ["r²SCAN response to a field in our DFT code, 4 runs (99 to 102 atoms): 28 to 32 s each on one H100."]}